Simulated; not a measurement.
{"formula": "SrAg2S2", "space_group": "P-3m1", "property": "large polarons", "method": {"name": "r²SCAN, by Fröhlich's model and Feynman's solution of it, from the band masses, the Born charges and the vibrations at Γ", "program": "dft", "known_error": "In our tests on six simple semiconductors and halides, the electrons' coupling lay within 20% of the value that follows from measurements in five (listed by Devreese, arXiv:cond-mat/0004497) and was half of it in CuCl (whose measured phonon we took from memory), and holes, edges of d or f bands and compounds of Pb, Bi or Po weren't tested."}, "notes": ["Masses are in electron masses, at the polar phonons' energy from each band edge, and α is the Fröhlich coupling. The model leaves out short-range forces, which can trap a carrier whatever its α.", "The remaining notes are on the crystal's structure and ground state.", "r²SCAN puts Cu's and Ag's filled d levels too high, so such a compound's gap is typically 0.6 to 1.1 eV too narrow, and can close."], "caution": "Some of these results are doubtful; see the notes after them.", "values": {"electron_frohlich_coupling": 0.869, "electron_polaron_binding_meV": 25, "electron_polaron_mass_m_e": 0.23, "hole_frohlich_coupling": 1.69, "hole_polaron_binding_meV": 50, "hole_polaron_mass_m_e": 1.2, "mean_longitudinal_polar_phonon_meV": 29}, "structure": {"cell": {"a": 4.282, "c": 7.02}, "sites": [["Ag", "2d", "1/3", "2/3", 0.379], ["Sr", "1a", 0, 0, 0], ["S", "2d", "1/3", "2/3", 0.7603]], "relaxed_in": "r²SCAN", "starting_structure": "a calculated one from the Alexandria database"}, "ground_state": {"method": "r²SCAN", "program": "dft", "energy_above_hull_meV_per_atom": 2, "magnetic_order": "none"}, "notes_on_the_results": {"notes": ["ε∞ is 6.24 and ε₀ is 14.0, and 1/ε∞ − 1/ε₀, as a mean over directions, is 0.0887. The longitudinal polar modes that screen most lie at about 31 meV.", "Electrons, at Γ: the conductivity mass is 0.20, and α uses ⟨√m⟩² = 0.20. Summed over the polar modes, α is 0.87, and with a mean phonon of 29 meV the length √(ħ/2mω) is 25.8 Å. The polaron is bound by 25.3 meV, and its mass is 0.23.", "Holes, at Γ: the conductivity mass is 0.82, and α uses ⟨√m⟩² = 0.76, over 2 bands. Summed over the polar modes, α is 1.69, and with a mean phonon of 29 meV the length √(ħ/2mω) is 13.2 Å. The polaron is bound by 49.9 meV, and its mass is 1.2. With the band's anisotropy, the coupling is taken to add to the polaron's mass as α = 1.87 would in a round band. The bands' mixing, which is left out, would make the polaron heavier. By direction and band, the masses run from about 0.19 to 2.1 or more, so one mass stands for them only roughly.", "With so narrow a calculated gap, ε∞ and a light band's mass can be far off, and the polarons' values with them."]}, "run_times": {"this_property": ["r²SCAN DFPT Γ-point phonons, permittivity and Born charges with their ground state (5 atoms, 243 k-points, further k-points of its own for the field's response): 17 s on 16 vCPUs (AMD EPYC).", "r²SCAN single point with band energies (5 atoms, 108 k-points, bands at 56 k-points): 6 s on 4 vCPUs (Intel Xeon).", "Together these used 4.9 vCPU-minutes."]}}